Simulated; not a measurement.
{"guest": "In", "face": "Cu(100)", "about": "In in place of Cu, from the face inwards. That bears on whether it gathers at the face of a growing film of Cu, or is buried in it.", "method": "Plane-wave PAW DFT in VASP 6.6.1, with its usual datasets at 450 eV. rev-vdW-DF2 made the structures, from the proposals of the learned potential PET-MAD. RPBE, BEEF-vdW and r²SCAN+rVV10 are single points on those, with all lengths scaled to each one's own lattice. The face is an ideal one, in a small cell with no other defect, and energies are electronic unless they say otherwise. The slab is Cu63, 10.8 Å thick with its lowest 18 atoms held, in a cell of 0.59 nm² by 24.3 Å. Its k-mesh is 3×3 for structures and 7×7 for energies, which are extrapolated from a Gaussian smearing of 0.2 eV, and have a dipole correction. The slab's runs have no spin, and each state was tested for a magnet from one start in rev-vdW-DF2. Against rev-vdW-DF2's, lengths are +2.0% in RPBE, +1.6% in BEEF-vdW, -1.0% in r²SCAN+rVV10. The guest is counted from InH3 less 3/2 H2, in the gas, and the atom that it replaces from solid Cu.", "search": "One Cu atom was replaced in each of 4 of its planes. At each site, PET-MAD relaxed 32 starts up to 1.5 Å off the site, and DFT the lowest one or two that stayed within 2.4 Å of it and left the other atoms on theirs. Any structure in which whole planes of the film had slid was set aside, even if lower, since these values are for the unfaulted film. The guest may be lower between the atoms, on top of the face, or where a neighbour has filled the site, none of which is sought here, and nor is any barrier.", "known_errors": ["Our check against measurements, mostly quoted ones, had only lone atoms in pure metals, with no halogen and only two on a lattice site. It added the interstitials' zero-point energies. For the deepest H's energy against the enthalpy of solution in the bulk, in 14 cases (H), rev-vdW-DF2 was off by a mean 0.11 eV (24% of their mean size), and by 21% in the changes between them, which met our mark. The first figure is 42% in RPBE, 52% in BEEF-vdW and 23% in r²SCAN+rVV10. For the face's state against the deepest, beside the enthalpy of segregation, in 15 cases (C, S, Si and H), rev-vdW-DF2 was off by a mean 0.29 eV (23% of their mean size), and by 56% in the changes between them, which missed our mark. The first figure is 25% in RPBE, 25% in BEEF-vdW and 30% in r²SCAN+rVV10. Those on a lattice site were off by 0.70 eV (50%) and 0.75 eV (79%), against measurements that we had marked beforehand as weak.", "In random samples, the differences between a case's states and tops moved by a mean 0.01 eV (1% of their mean size) and at most 0.10 eV, in 174 cases, with two more k-points each way in rev-vdW-DF2. Lone atoms' formation energies then moved by a mean 0.01 eV (1% of their mean size) and at most 0.14 eV, in 171 cases. The Bader charges' grid wasn't tested.", "Our DFT code, a second code with its own datasets, differed on the energies between states and tops by a mean 0.02 eV (1% of their mean size) and at most 0.14 eV, in 122 cases, and in r²SCAN+rVV10 by a mean 0.02 eV (1% of their mean size) and at most 0.15 eV, in 122 cases. It didn't repeat the formation energies.", "On lattice sites, a larger slab moved those differences in rev-vdW-DF2 by a mean 0.11 eV (13% of their mean size) and at most 0.53 eV, in 18 cases, and the formation energies by a mean 0.09 eV (5% of their mean size) and at most 0.59 eV, in 20 cases.", "Between the atoms, a larger slab moved those differences in rev-vdW-DF2 by a mean 0.08 eV (4% of their mean size) and at most 0.37 eV, in 9 cases, and the formation energies by a mean 0.05 eV (4% of their mean size) and at most 0.20 eV, in 9 cases.", "With three times the starts, on the same potential, 1 of 119 states and 1 of 15 tops were new or over 0.05 eV lower."], "sites": [{"site_under_the_outermost_atoms_Å": 0.0, "the_guest_lies": "in the site", "formation_energy_eV": {"rev-vdW-DF2": -2.84, "RPBE": -2.31, "BEEF-vdW": -2.62, "r²SCAN+rVV10": -2.92, "range": "0.61 eV, 23% of their mean size", "signs": "agree"}, "energy_over_that_at_5.4_Å_eV": {"rev-vdW-DF2": -1.09, "RPBE": -0.95, "BEEF-vdW": -0.93, "r²SCAN+rVV10": -1.22, "range": "0.29 eV, 28% of their mean size", "signs": "agree"}, "in_rev-vdW-DF2": {"move_off_the_site_Å": 0.57, "height_over_the_clean_face's_outermost_atoms_Å": 0.57, "nearest_neighbours_Å": {"Cu": [2.65, 2.66, 2.66, 2.66, 2.94, 2.94, 2.94, 2.95]}, "bader_charge_e": 0.32, "largest_move_of_a_film_atom_Å": 0.05, "it_and_its_neighbours_Å": "In 0.00 0.00 0.57; Cu 0.00 -2.59 0.01; Cu 2.60 0.01 0.01; Cu -2.60 0.01 0.01; Cu 0.00 2.60 0.01; Cu -1.27 -1.27 -1.75; Cu 1.28 -1.27 -1.75; Cu -1.27 1.28 -1.75; Cu 1.28 1.28 -1.75"}}, {"site_under_the_outermost_atoms_Å": 1.8, "the_guest_lies": "in the site", "formation_energy_eV": {"rev-vdW-DF2": -1.62, "RPBE": -1.23, "BEEF-vdW": -1.55, "r²SCAN+rVV10": -1.56, "range": "0.39 eV, 26% of their mean size", "signs": "agree"}, "energy_over_that_at_5.4_Å_eV": {"rev-vdW-DF2": 0.13, "RPBE": 0.14, "BEEF-vdW": 0.15, "r²SCAN+rVV10": 0.14, "range": "0.02 eV, 14% of their mean size", "signs": "agree"}, "in_rev-vdW-DF2": {"move_off_the_site_Å": 0.1, "height_over_the_clean_face's_outermost_atoms_Å": -1.65, "nearest_neighbours_Å": {"Cu": [2.61, 2.61, 2.61, 2.61, 2.63, 2.63, 2.63, 2.63, 2.66, 2.66, 2.66, 2.66]}, "bader_charge_e": 0.4, "largest_move_of_a_film_atom_Å": 0.2, "it_and_its_neighbours_Å": "In 0.00 0.00 -1.65; Cu 0.00 -2.61 -1.68; Cu -2.61 0.00 -1.68; Cu 0.00 2.61 -1.68; Cu 2.61 0.00 -1.68; Cu -1.33 -1.33 0.18; Cu 1.34 -1.33 0.18; Cu -1.33 1.33 0.18; Cu 1.33 1.34 0.18; Cu -1.31 1.31 -3.57; Cu 1.31 1.31 -3.57; Cu -1.31 -1.31 -3.57; Cu 1.31 -1.31 -3.57"}}, {"site_under_the_outermost_atoms_Å": 3.6, "the_guest_lies": "in the site", "formation_energy_eV": {"rev-vdW-DF2": -1.75, "RPBE": -1.36, "BEEF-vdW": -1.69, "r²SCAN+rVV10": -1.69, "range": "0.39 eV, 24% of their mean size", "signs": "agree"}, "energy_over_that_at_5.4_Å_eV": {"rev-vdW-DF2": 0.0, "RPBE": 0.0, "BEEF-vdW": 0.0, "r²SCAN+rVV10": 0.01, "range": "0.01 eV, of values near zero", "signs": "too near zero to tell"}, "in_rev-vdW-DF2": {"move_off_the_site_Å": 0.09, "height_over_the_clean_face's_outermost_atoms_Å": -3.47, "nearest_neighbours_Å": {"Cu": [2.61, 2.61, 2.61, 2.61, 2.65, 2.66, 2.66, 2.66, 2.66, 2.66, 2.66, 2.66]}, "bader_charge_e": 0.37, "largest_move_of_a_film_atom_Å": 0.19, "it_and_its_neighbours_Å": "In 0.00 0.00 -3.47; Cu -2.61 0.00 -3.47; Cu 0.00 -2.61 -3.47; Cu 0.00 2.61 -3.47; Cu 2.61 0.00 -3.47; Cu -1.31 -1.31 -1.57; Cu 1.31 1.31 -5.37; Cu -1.31 1.32 -1.57; Cu -1.31 1.31 -5.37; Cu 1.32 -1.31 -1.57; Cu 1.31 -1.31 -5.37; Cu -1.31 -1.31 -5.37; Cu 1.32 1.32 -1.57"}}, {"site_under_the_outermost_atoms_Å": 5.4, "the_guest_lies": "in the site", "formation_energy_eV": {"rev-vdW-DF2": -1.75, "RPBE": -1.37, "BEEF-vdW": -1.69, "r²SCAN+rVV10": -1.69, "range": "0.38 eV, 23% of their mean size", "signs": "agree"}, "in_rev-vdW-DF2": {"move_off_the_site_Å": 0.08, "height_over_the_clean_face's_outermost_atoms_Å": -5.28, "nearest_neighbours_Å": {"Cu": [2.61, 2.61, 2.61, 2.61, 2.65, 2.65, 2.65, 2.65, 2.65, 2.65, 2.65, 2.65]}, "bader_charge_e": 0.37, "largest_move_of_a_film_atom_Å": 0.18, "it_and_its_neighbours_Å": "In 0.00 0.00 -5.28; Cu 2.61 0.00 -5.28; Cu 0.00 -2.61 -5.28; Cu 0.00 2.61 -5.28; Cu -2.61 0.00 -5.28; Cu 1.31 -1.31 -3.39; Cu -1.31 -1.31 -3.39; Cu 1.31 1.31 -3.39; Cu -1.31 1.31 -7.18; Cu 1.31 1.31 -7.18; Cu -1.31 -1.31 -7.18; Cu 1.31 -1.31 -7.18; Cu -1.31 1.31 -3.39"}}], "run_times": ["rev-vdW-DF2 single points on a crystal at several volumes in VASP (1 atoms): 406 s on 16 vCPUs (AMD EPYC).", "RPBE single points on a crystal at several volumes in VASP (1 atoms): 24 s on 16 vCPUs (AMD EPYC).", "BEEF-vdW single points on a crystal at several volumes in VASP (1 atoms): 333 s on 16 vCPUs (AMD EPYC).", "r²SCAN+rVV10 single points on a crystal at several volumes in VASP (1 atoms): 81 s on 16 vCPUs (AMD EPYC).", "a search with the learned potential PET-MAD, 5 runs (63 atoms): 60 to 162 s each on 16 vCPUs (AMD EPYC, Intel Xeon).", "rev-vdW-DF2 relaxation of a slab in VASP, with the learned potential PET-MAD choosing the steps, 7 runs (63 atoms): 491 to 1,169 s each on 16 vCPUs (AMD EPYC, Intel Xeon).", "rev-vdW-DF2 single point on a slab in VASP, with Bader's charges by critic2, 5 runs (63 atoms): 1,376 to 1,847 s each on 16 vCPUs (AMD EPYC, Intel Xeon).", "RPBE, BEEF-vdW and r²SCAN+rVV10 single points on a slab in VASP, 5 runs (63 atoms): 5,183 to 9,483 s each on 16 vCPUs (AMD EPYC, Intel Xeon).", "rev-vdW-DF2 test for spin in VASP, 5 runs (63 atoms): 1,214 to 2,952 s each on 16 vCPUs (AMD EPYC, Intel Xeon).", "rev-vdW-DF2 relaxation of a molecule, and its single points in four functionals, in VASP, 2 runs (2 to 4 atoms): 132 to 344 s each on 16 vCPUs (AMD EPYC)."]}